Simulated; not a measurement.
{"formula": "V3O4F2", "space_group": "P-1", "property": "orbital make-up of the electronic states", "method": {"name": "r²SCAN+U (U = 1 eV on V), with Löwdin's projections of the states", "program": "our DFT code", "known_error": "In our tests on eleven compounds of Cr to Ni, VASP's U, which acts on other orbitals than our DFT code's, gave the d states 1 to 9 points more of the valence edge, in one made the lowest empty state another band's, and moved the d states' centre up by up to 0.4 eV and the anion's p down by up to 0.6 in the five where those were compared, while another choice of orbitals often changes a share by 10 to 60% of itself."}, "notes": ["Our DFT code projects the states on free atoms' orbitals, made orthogonal by Löwdin's method, and our own script averages over energy, so counts and shares are approximate.", "A shell's centre is the mean energy of the middle 80% of its filled states, over all its element's atoms, and its marks are the means around their 10% and 90% points. Its count includes its share of the bonds, so a formally empty shell has one too.", "What a shell has below the lowest energy that is counted, as in the 2s bands of N, O and F, is left out, so its count can be short.", "Energies are from the valence-band top, and states are counted down to −12 eV. A shell may have gaps between its marks, so its centre is a mean and needn't be a level. Weight in a distant band can pull a mark far out, and the centre too.", "The U lowers the filled states of the shell that it acts on and raises the empty ones, so these figures depend on its size.", "The shares of the highest filled and the lowest empty state are means over any states that are degenerate with them. Those within 0.3 eV can differ, since a flatter band nearby can outweigh that state.", "The rest of the states lies in shells that aren't named, such as most elements' outer s, or in no orbital, as between the atoms. Most metals' empty p shells aren't projected on, so their neighbours' counts and shares take in part of that weight.", "The remaining notes are on the crystal's structure and ground state.", "In our tests on oxides, the gap in r²SCAN with a U missed measured ones by 0.5 eV on average, and was about as often too wide as too narrow.", "r²SCAN+U can choose the wrong magnetic order, or give one to a crystal that really has none."], "caution": "The crystal's structure or ground state is in some doubt; see the notes after the results.", "structure": {"cell": {"a": 5.508, "b": 5.517, "c": 6.975, "alpha": 73.51, "beta": 73.53, "gamma": 75.98}, "sites": [["V", "1a", 0, 0, 0], ["V", "1b", 0, 0, 0.5], ["V", "2i", 0.3295, 0.3288, 0.1703], ["V", "2i", 0.3799, 0.2887, 0.6653], ["O", "2i", 0.1055, 0.104, 0.6996], ["O", "2i", 0.2353, 0.2347, 0.9632], ["O", "2i", 0.3624, 0.9707, 0.3324], ["O", "2i", 0.4313, 0.4378, 0.3716], ["F", "2i", 0.0364, 0.6346, 0.6695], ["F", "2i", 0.3039, 0.6966, 0.0002]], "relaxed_in": "r²SCAN+U (U = 1 eV on V)", "starting_structure": "a calculated one from the Materials Project"}, "values": {"filled_shells": {"V 3d": {"electrons_per_atom": 3.0, "centre_eV": -2.99, "lower_mark_eV": -6.7, "upper_mark_eV": -0.4}, "O 2p": {"electrons_per_atom": 4.9, "centre_eV": -4.31, "lower_mark_eV": -6.3, "upper_mark_eV": -2.6}, "F 2p": {"electrons_per_atom": 5.6, "centre_eV": -6.55, "lower_mark_eV": -7.7, "upper_mark_eV": -4.6}}, "shares_within_0.3_eV_of_the_valence_band_top_percent": {"V 3d": 76, "O 2p": 20, "F 2p": 3, "the rest": 2}, "shares_within_0.3_eV_of_the_conduction_band_bottom_percent": {"V 3d": 87, "O 2p": 11, "F 2p": 1, "the rest": 2}, "shares_of_the_highest_filled_state_percent": {"V 3d": 71, "O 2p": 24, "F 2p": 3, "the rest": 2}, "shares_of_the_lowest_empty_state_percent": {"V 3d": 92, "O 2p": 6, "the rest": 1}, "other_spins_edge_below_the_valence_band_top_eV": 2.25, "other_spins_edge_above_the_conduction_band_bottom_eV": 1.3, "top_and_bottom_have_opposite_spins": false}, "ground_state": {"method": "r²SCAN+U", "program": "our DFT code", "energy_above_hull_meV_per_atom": 26, "magnetic_order": "ferromagnetic"}, "notes_on_the_results": {"notes": ["The remaining notes are on the crystal's structure and ground state.", "Another structure of this formula, one from the Materials Project in space group Pmn2_1, lies 25 meV per atom below the crystal.", "The electrons with a U may settle in several states, and this is the lowest that a search found in this cell."]}, "run_times": {"this_property": ["Our DFT code, r²SCAN+U single point with density of states (18 atoms, 180 k-points, 1,089-point k-mesh for the density of states, spin-polarised): 3.7 min on 16 vCPUs (Intel Xeon)."]}}